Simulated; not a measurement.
{"formula": "YbOSe", "space_group": "P4/nmm", "property": "band gap", "method": {"name": "HSE06, without phonons or spin–orbit coupling", "program": "dft", "known_error": "In our tests HSE06 left no gap in two magnets that are measured to have one of about 1 eV or more."}, "notes": ["The calculation keeps the crystal's symmetry, so it could miss a gap that needs orbitals or charges to order, or atoms to pair.", "The remaining notes are on the crystal's structure and ground state.", "r²SCAN binds trivalent Yb too weakly, by about 0.6 eV for each Yb atom beyond its usual error, and divalent YbCl₂ by 0.4, in our tests against measurement. It also puts Yb's filled 4f levels too high, which narrows the gap of a compound of divalent Yb or closes it.", "r²SCAN can give a metal moments that are too large, or that the real one lacks, and can choose the wrong order."], "caution": "The crystal's structure or ground state is in some doubt; see the notes after the results.", "values": {"band_gap_eV": 0.0, "sizes_of_the_largest_moments_within_atomic_spheres_μB": {"Yb": 0.82}}, "structure": {"origin_choice": 2, "cell": {"a": 4.027, "c": 7.089}, "sites": [["Yb", "2c", 0.25, 0.25, 0.1324], ["O", "2a", 0.75, 0.25, 0], ["Se", "2c", 0.25, 0.25, 0.5288]], "relaxed_in": "r²SCAN", "starting_structure": "a calculated one from the Alexandria database"}, "ground_state": {"method": "r²SCAN", "program": "dft", "energy_above_hull_meV_per_atom": 98, "band_gap_eV": 0.0, "band_gap_with_spin_orbit_eV": 0.0, "magnetic_order": "ferromagnetic", "kind_of_order_is_decided_in_this_method": false}, "notes_on_the_results": {"notes": ["Neither spin has a gap at the Fermi level in HSE06.", "The remaining notes are on the crystal's structure and ground state.", "The magnetic order is undecided, since the lowest states are too close to rank with confidence.", "With an open 4f shell on Yb, the crystal may really have a gap: in our tests r²SCAN left none in NaYbS₂, to which HSE06 gave 2.2 eV."]}, "run_times": {"this_property": ["HSE06 single point with band energies (6 atoms, 128 k-points, bands at 4 k-points, spin-polarised): 2.5 min on 16 vCPUs (AMD EPYC)."]}}